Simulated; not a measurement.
{"formula": "RbFeTe2", "space_group": "C2/c", "property": "magnetic ordering temperature, exchange couplings and magnons", "method": {"name": "r²SCAN linear response, with a classical Monte Carlo", "program": "The DFT code and UppASD 6.0.2", "known_error": "On insulators it came within a fifth of the measured ordering temperature for 10 of 16 in our first test, but within a quarter for only 3 of 11 in a second, where it gave 0.5 to 5 times the measured one."}, "notes": ["The spins are turned slightly, with all the electrons free to relax, and the energy is mapped on E = −Σ J e·e over pairs of unit vectors, so a positive J favours parallel spins.", "The response is on a k-mesh of 105 points, with 92 empty bands and a smearing of 0.05 eV.", "The Curie–Weiss temperature is much rougher than an ordering temperature, and can have the wrong sign where couplings compete.", "A coupling's neighbours are the number of such pairs that an atom of its first site has, on average.", "With the same couplings, quantum spins S would have mean-field and Curie–Weiss temperatures (S + 1)/S times as large as these classical ones.", "For Cr, Mn, Fe and Ni, r²SCAN's couplings are about 1.1 to 1.7 times too strong (judging by Alaei et al., arXiv:2504.15764). Classical spins order too low, which partly hides that in the temperature.", "The values leave out spin–orbit coupling.", "The remaining notes are on the crystal's structure and ground state.", "r²SCAN's large moments can open a gap in a chalcogenide or pnictide of Fe, Co or Ni that is really a metal, as FeSe is, though a real gap may also be over twice as wide.", "r²SCAN+rVV10 can choose the wrong magnetic order, or give one to a crystal that really has none."], "caution": "Some of these results are doubtful; see the notes after them.", "structure": {"cell": {"a": 7.811, "b": 12.753, "c": 6.098, "beta": 113.54}, "sites": [["Rb", "4e", 0, 0.1352, 0.25], ["Fe", "4e", 0, 0.5028, 0.25], ["Te", "8f", 0.2002, 0.3846, 0.1061]], "relaxed_in": "r²SCAN+rVV10", "starting_structure": "a guess, made by putting other elements into another crystal's structure, and relaxing or resizing it with learned potentials"}, "values": {"neel_temperature_K": 342, "mean_field_temperature_K": 1480, "curie_weiss_temperature_K": -1620, "model_keeps_the_order": true, "magnon_bandwidth_meV": null, "mean_spins_with_what_they_induce_μB": {"Fe": 4.03}, "chief_couplings": [{"pair": "Fe–Fe", "distance_Å": 3.05, "neighbours": 2, "spins": "opposed", "J_meV": -187.0}, {"pair": "Fe–Fe", "distance_Å": 6.1, "neighbours": 2, "spins": "parallel", "J_meV": -5.7}, {"pair": "Fe–Fe", "distance_Å": 7.16, "neighbours": 2, "spins": "opposed", "J_meV": -8.5}, {"pair": "Fe–Fe", "distance_Å": 7.48, "neighbours": 4, "spins": "parallel", "J_meV": -2.2}]}, "ground_state": {"method": "r²SCAN+rVV10", "program": "dft", "energy_above_hull_meV_per_atom": 0, "magnetic_order": "antiferromagnetic"}, "notes_on_the_results": {"notes": ["In this calculation it is an insulator.", "All of one atom's couplings add up to: Fe +381 meV. In such a sum each counts as positive where it favours this order. The model fades them out between 7 and 14 Å, and each sum is of the faded ones, though the chief couplings are given whole. In the model, parallel spins lie 400 meV per spin above this order, with the structure held.", "Cooled in UppASD, the model ends in another collinear order, 0.85 meV per spin below this order. That gain is only 0.4% of the cooled state's energy. In that state the Fe–Fe pairs at 7.48 Å that are parallel in this order have a mean cosine of −1.00, and the Fe–Fe pairs at 8.70 Å that are opposed in this order have a mean cosine of +1.00. It differs only in how its layers are stacked, so it counts as the same.", "In one direction its order has next to no stiffness, since its layers or chains are hardly coupled or since couplings cancel, and a lone layer or chain of such spins never quite orders. So the Monte Carlo's figure is only an estimate: the temperature at which the order spreads across the finite sample that was simulated, or across one of its layers. Whether and where the real crystal orders would depend on its anisotropy and on quantum fluctuations, which are left out.", "Since this order isn't stable in the model, it has no magnons."]}, "run_times": {"this_property": ["r²SCAN single point (8 atoms, 60 k-points, spin-polarised, light settings): 32 s on 4 vCPUs (Intel Xeon).", "r²SCAN single point with exchange couplings (8 atoms, 105 k-points, spin-polarised): 4.2 min on 16 vCPUs (Intel Xeon).", "UppASD, classical Heisenberg Monte Carlo temperature scan with the model's ground state (2 spins and 76 couplings per cell, supercells of some thousands of spins): 40 s on 16 vCPUs (Intel Xeon).", "Together these used 81 vCPU-minutes."]}}